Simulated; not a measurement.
{"formula": "C2H4Ba2F2O6S2", "space_group": "P2_1/c", "property": "dielectric response", "method": {"name": "r²SCAN perturbation theory for the field, and r²SCAN+rVV10 finite displacements for the vibrations, at 0 K", "program": "dft"}, "notes": ["Harmonic stretches of bonds to H lie several per cent above the real ones.", "Any group that turns in the real crystal, and would add to the static permittivity, is held here in one orientation.", "The indices and the reflectance, at normal incidence, hold well below the gap and above the vibrations, and the polarisability is by Clausius and Mossotti's relation. A single permittivity is a mean over directions, and the single index and the reflectance follow from the mean electronic permittivity. The principal indices are listed lowest first, and the birefringence is their spread.", "Tensors have x along a and y in the plane of a and b, and a Born tensor is that of the atom at its site's listed position, with a row for each direction of the field. An element's sites are numbered in the structure's order.", "The listed frequencies are harmonic, at Γ and transverse, with each degenerate set given once. Stability away from Γ wasn't calculated.", "The remaining notes are on the crystal's structure and ground state.", "The gap in r²SCAN+rVV10 is typically 20 to 30% too narrow, by our tests."], "values": {"static_permittivity": 6.84, "electronic_permittivity": 2.57, "ionic_permittivity": 4.28, "refractive_index": 1.6, "principal_refractive_indices": [1.589, 1.589, 1.626], "birefringence": 0.036, "reflectance_below_the_gap": 0.053, "electronic_polarisability_Å3_per_formula_unit": 18.9, "static_permittivity_tensor": [[5.4, 0, -0.11], [0, 8.85, 0], [-0.11, 0, 6.28]], "electronic_permittivity_tensor": [[2.62, 0, 0.04], [0, 2.53, 0], [0.04, 0, 2.55]], "born_charges_e": [{"site": "Ba", "mean": 2.75, "tensor": [[2.57, -0.03, -0.14], [-0.26, 2.8, -0.02], [0.01, 0.03, 2.86]]}, {"site": "H1", "mean": 0.09, "tensor": [[0.07, -0.03, 0.01], [-0.06, 0.17, 0.01], [-0.07, 0.04, 0.02]]}, {"site": "H2", "mean": 0.09, "tensor": [[0.1, -0.02, -0.04], [-0.12, 0.07, 0.02], [-0.08, 0.06, 0.11]]}, {"site": "C", "mean": -0.24, "tensor": [[-0.19, -0.08, -0.23], [0, -0.19, -0.05], [-0.04, -0.08, -0.33]]}, {"site": "O1", "mean": -1.56, "tensor": [[-2.29, 0.38, 0.34], [0.37, -1.16, -0.03], [0.34, -0.1, -1.22]]}, {"site": "O2", "mean": -1.42, "tensor": [[-1.08, 0.27, -0.09], [0.17, -2.24, 0.25], [-0.02, 0.33, -0.95]]}, {"site": "O3", "mean": -1.44, "tensor": [[-1.02, -0.12, -0.05], [-0.11, -1.26, 0.49], [0.08, 0.53, -2.02]]}, {"site": "S", "mean": 3.09, "tensor": [[3.08, 0.05, 0.08], [0.25, 3.22, 0.16], [-0.3, 0.1, 2.96]]}, {"site": "F", "mean": -1.36, "tensor": [[-1.25, 0.04, 0.12], [0.06, -1.41, 0.05], [0.09, 0.02, -1.43]]}], "infrared_active_frequencies_cm-1": [46, 74, 82, 92, 105, 108, 118, 127, 131, 135, 139, 154, 154, 171, 191, 202, 208, 216, 223, 271, 281, 364, 366, 399, 409, 522, 525, 538, 543, 560, 562, 757, 765, 778, 782, 1033, 1036, 1132, 1132, 1161, 1175, 1209, 1227, 1233, 1244, 1456, 1457, 3065, 3065, 3138, 3140], "permittivity_that_each_adds": [0.88, 0.08, 0.3, 0.26, 0.42, 0.19, 0.14, 0.0, 0.02, 0.05, 0.11, 0.12, 0.01, 0.06, 0.27, 0.15, 0.02, 0.34, 0.27, 0.23, 0.01, 0.01, 0.0, 0.01, 0.0, 0.0, 0.02, 0.0, 0.04, 0.03, 0.0, 0.02, 0.0, 0.01, 0.0, 0.0, 0.04, 0.02, 0.0, 0.06, 0.0, 0.07, 0.0, 0.01, 0.0, 0.0, 0.0, 0.0, 0.0, 0.0, 0.0], "other_optical_frequencies_cm-1": [51, 73, 80, 83, 88, 90, 95, 118, 123, 124, 126, 146, 162, 171, 186, 203, 221, 225, 240, 241, 248, 282, 296, 301, 342, 343, 505, 516, 523, 525, 626, 641, 818, 821, 979, 986, 1049, 1052, 1068, 1068, 1163, 1177, 1204, 1213, 1287, 1308, 1323, 1327, 1439, 1461, 3054, 3055, 3123, 3123], "highest_polar_longitudinal_frequency_cm-1": 3140}, "structure": {"cell": {"a": 10.692, "b": 6.62, "c": 6.8, "beta": 106.33}, "sites": [["Ba", "4e", 0.1156, 0.0289, 0.2841], ["H", "4e", 0.4334, 0.5462, 0.6692], ["H", "4e", 0.4404, 0.196, 0.0586], ["C", "4e", 0.441, 0.0337, 0.0326], ["O", "4e", 0.1853, 0.0408, 0.9124], ["O", "4e", 0.2987, 0.7414, 0.3039], ["O", "4e", 0.2991, 0.0958, 0.6576], ["S", "4e", 0.2956, 0.524, 0.3375], ["F", "4e", 0.0176, 0.7264, 0.0052]], "relaxed_in": "r²SCAN+rVV10", "starting_structure": "a measured one from the Crystallography Open Database"}, "ground_state": {"method": "r²SCAN+rVV10", "program": "dft", "energy_above_hull_meV_per_atom": 105, "magnetic_order": "none"}, "notes_on_the_results": {"notes": ["Of the 4.28 that the ions add to the mean permittivity, 0.88 comes from the vibration at 46 cm⁻¹ (kinetic energy 51% O and 36% Ba) and 0.42 from that at 105 cm⁻¹ (42% Ba, 29% O and 18% S). The polar vibrations' mean frequency, weighted by what each adds and taken over inverse squares, is 84 cm⁻¹.", "The lowest optical vibration's kinetic energy is 51% O and 36% Ba, and the highest one's 90% H.", "The structure's symmetry forbids piezoelectricity."], "on_the_method": {"known_error": "In our tests against measurements, in r²SCAN, electronic permittivities of main-group and closed-shell compounds were typically 4% too high (65 crystals), and static ones under 20 were 4% off (85, mostly measured at room temperature), but no tested crystal was molecular or hydrogen-bonded."}}, "run_times": {"this_property": ["r²SCAN+rVV10 finite-difference Γ-point phonons with their ground state (36 atoms, 24 k-points): 6.9 min on 16 vCPUs (Intel Xeon).", "r²SCAN DFPT permittivity and Born charges with their ground state (36 atoms, 24 k-points, further k-points of its own for the field's response): 10 s on 16 vCPUs (AMD EPYC).", "Together these used 1.9 vCPU-hours."]}}